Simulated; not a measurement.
{"formula": "Cs2RuI2F4", "space_group": "C2/m", "property": "relaxed structure and formation energy", "method": {"name": "r²SCAN+rVV10", "program": "dft"}, "notes": ["A learned potential took the relaxation's first steps, and DFT finished it. No distortion of lower symmetry was looked for, except any that an order of spins or orbitals brings, so the crystal may be unstable against one.", "The values with spin–orbit coupling rest on a further run, with no atom moved and the spins started along c. All the others leave it out.", "The hull is built from a list of measured and predicted phases of these elements, in the same method. Most of those were relaxed by a learned potential and then loosely by DFT, which in a few left the potential's cell as it was.", "In our tests the cohesive energies of 22 transition metals missed by 0.4 eV per atom on average, and a compound carries its elements' errors in proportion.", "The formation energy is relative to bcc Cs, hcp Ru, solid I₂ and F₂ molecules.", "Our list of phases has no other structure of this formula, so none was compared.", "Without a U, the gap in r²SCAN+rVV10 of a compound with moments on an open d shell can be several times too narrow.", "The magnetic orders were compared without spin–orbit coupling, which is strong on Ru, and can change which is lowest.", "r²SCAN+rVV10 can choose the wrong magnetic order, or give one to a crystal that really has none."], "caution": "Some of these results are doubtful; see the notes after them.", "structure": {"cell": {"a": 11.62, "b": 7.25, "c": 7.734, "beta": 130.35}, "sites": [["Cs", "4i", 0.2602, 0, 0.8301], ["Ru", "2a", 0, 0, 0], ["I", "4i", 0.2965, 0, 0.3712], ["F", "8j", 0.0395, 0.1845, 0.8639]], "relaxed_in": "r²SCAN+rVV10", "before_relaxation": {"source": "a calculated one from the Alexandria database", "space_group": "I4/mmm", "cell": {"a": 7.628, "c": 9.135}, "sites": [["Cs", "4d", 0, 0.5, 0.25], ["Ru", "2a", 0, 0, 0], ["I", "4e", 0, 0, 0.2971], ["F", "8h", 0.1821, 0.1821, 0]]}}, "values": {"formation_energy_eV_per_atom": -2.011, "energy_above_hull_meV_per_atom": 56, "cohesive_energy_eV_per_atom": 3.64, "band_gap_eV": 0.37, "gap_is_direct": false, "least_direct_gap_eV": 0.49, "density_g_per_cm3": 4.66, "volume_Å3_per_atom": 27.59, "magnetic_order": "ferromagnetic", "kind_of_order_is_decided_in_this_method": false, "net_moment_μB_per_formula_unit": 2.0, "formation_energy_with_spin_orbit_eV_per_atom": -2.008, "band_gap_with_spin_orbit_eV": 0.35, "dimensions_of_bonding": 3, "is_polar": false, "nearest_neighbours_Å": {"Ru–F": 1.93, "Ru–I": 2.7, "Cs–F": 3.02}, "neighbours": {"Cs": "6 F (2 at 3.02, 2 at 3.05 and 2 at 3.84 Å) and 4 I (2 at 3.83, 1 at 3.84 and 1 at 3.92 Å) [2 more F at 4.30 Å]", "Ru": "4 F at 1.93 Å and 2 I at 2.70 Å [RuF₄I₂ octahedron]", "I": "1 Ru at 2.70 Å and 4 Cs (2 at 3.83, 1 at 3.84 and 1 at 3.92 Å)", "F": "1 Ru at 1.93 Å and 3 Cs (1 at 3.02, 1 at 3.05 and 1 at 3.84 Å)"}, "lowest_mixture_of_other_formulas": [{"formula": "Cs2RuF6", "space_group": "P-3m1", "share_of_atoms": 0.667, "formation_energy_eV_per_atom": -2.655, "structure_is_by_analogy": true}, {"formula": "Cs2RuI6", "space_group": "I4/mmm", "share_of_atoms": 0.333, "formation_energy_eV_per_atom": -0.889, "structure_is_by_analogy": true}], "energy_above_that_mixture_meV_per_atom": 56}, "notes_on_the_results": {"notes": ["The crystal's relaxation began in space group I4/mmm with 9 atoms in the primitive cell, and didn't keep that symmetry.", "The magnetic order is undecided, since an order that lay near or below parallel spins in rougher runs has no final run on this structure.", "The band gap is indirect, from the zone-boundary point k = (1, 0, 0) to Γ. Both edges of the gap belong to the minority spin. The least direct gap within one spin lies at the zone-boundary point k = (1, 0, 0). Here k is in the reciprocal axes of the conventional cell.", "Spin–orbit coupling changes the gap by at most a third, and on average narrows the direct gaps by under a third of the least one, so the bands are taken not to be inverted by it."], "on_the_method": {"known_error": "On compounds with a large volume per atom in our tests, it missed measured formation enthalpies by 0.06 eV per atom and volumes by 1.7% on average. Its competing phases and elements may have used any of our builds. Put on one zero, their energies agreed within 0.13 meV per atom in nine of ten, but about one magnetic run in fifty ended in another state."}}, "run_times": {"relaxation_and_ground_state": ["The learned potential PET-MAD, first guess at the structure, which DFT may not use (9 atoms): 14 s on 4 vCPUs (AMD EPYC).", "r²SCAN+rVV10 single point, 7 runs (spin-polarised): from 10 s (9 atoms, 75 k-points, light settings) to 18 s (9 atoms, 45 k-points) on 4 vCPUs (AMD EPYC), summing to 98 s.", "r²SCAN+rVV10 single point (9 atoms, 384 k-points, spin-polarised): 14 s on 16 vCPUs (AMD EPYC).", "r²SCAN+rVV10 relaxation (9 atoms, 192 k-points, spin-polarised, 6 steps): 44 s on 16 vCPUs (AMD EPYC).", "r²SCAN+rVV10 single point, 3 runs (9 atoms, light settings): from 5 s (72 k-points) to 8 s (75 k-points, spin-polarised) on 4 vCPUs (AMD EPYC), summing to 21 s.", "r²SCAN+rVV10 single point, 9 runs (spin-polarised): from 5 s (18 atoms, 48 k-points, light settings) to 22 s (36 atoms, 32 k-points, light settings) on 16 vCPUs (AMD EPYC), summing to 89 s.", "r²SCAN+rVV10 relaxation, 3 runs (spin-polarised): from 9 s (9 atoms, 72 k-points, 8 steps) to 23 s (18 atoms, 48 k-points, 10 steps) on 16 vCPUs (AMD EPYC), summing to 47 s.", "r²SCAN+rVV10 single point with band energies, 3 runs (9 atoms, spin-polarised): from 5 s (60 k-points, bands at 14 k-points) to 12 s (160 k-points, bands at 168 k-points) on 16 vCPUs (AMD EPYC), summing to 26 s.", "r²SCAN+rVV10+SOC single point with band energies, 2 runs (9 atoms, 60 k-points): 9 s (bands at 14 k-points) and 16 s (with a search for the band edges over many further k-points) on 16 vCPUs (AMD EPYC).", "Together these used 74 vCPU-minutes."]}}